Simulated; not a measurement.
{"film": "WSi2", "face": "tetragonal WSi₂(112)", "precursor": "WO2Cl2", "co_reactants": ["SiH3CH3"], "about": "A calculated cycle of thermal atomic layer deposition (ALD), in growth on one face of the film itself, so it says nothing of nucleation on another material. Its values are calculated, and use a measurement only where they say so. The precursor and the process may never have been tried, and volatility wasn't calculated. * marks an adsorbed species, (g) a gas and (s) a solid. Formulas show which atoms are joined, and no multiple bonds.", "caveat": "In rev-vdW-DF2's tests of this slab with Cl, CO and an adatom, a finer k-mesh than the energies' moved an energy of adsorption by up to 0.005 eV (0.3%), a wider cell (where the site was the same) by 0.04 eV (2.4%), and more held layers by 0.09 eV (5.5%), where the percentages are of those energies' mean size. Its outer atoms shift off their symmetric places, in patterns that lie within 0.02 eV a cell of one another. The film is taken to be this form of the crystal, though it may grow in another, or be amorphous.", "series": ["Thermal ALD on tetragonal WSi₂(112) with SiH3CH3, in which the metal's precursor changes", "Thermal ALD on tetragonal WSi₂(112) from WO2Cl2, in which the co-reactant changes", "Thermal ALD from WO2Cl2 and SiH3CH3, in which the film or its face changes"], "conditions": "WO2Cl2 at 10 Pa for 2 s, then SiH3CH3 at 100 Pa for 10 s, each followed by 5 s in vacuum.", "method": {"slab": "The slab was cut from the crystal at rev-vdW-DF2's lattice (a = 3.226, c = 7.858 Å), and is 8.4 Å thick, with its lowest 57% of atoms held and Si outermost. In rev-vdW-DF2 it had the lowest surface energy of 19 endings of 9 low-index faces that aren't polar, each in its smallest cell, at chemical potentials midway between those of the film's equilibria with its two neighbouring solids.", "dft": "Plane-wave PAW DFT in our DFT code. Each adsorbed fragment and each step was calculated alone on a slab about 11 to 14 Å wide. Learned potentials proposed poses and paths, and rev-vdW-DF2 gave the structures and the adsorbates' harmonic vibrations. r²SCAN+rVV10, optB88-vdW and RPBE are single points on those. optB88-vdW is close kin to rev-vdW-DF2, so their agreement shows little. RPBE has no dispersion, and can leave a molecule unbound on those structures, which acts as a false barrier to its landing, so its kinetics means little for bulky precursors.", "network": "The steps were listed by rule: the loss of each ligand, the scissions of small fragments, chosen transfers of H and of ligands, and the ways to volatile products. A step outside that list may be faster. A metal complex or silane that any of our cycles doses is taken only in the pose in which it lands, even where a step makes it on the face. Some have a form that is lower by 0.2 to about 2 eV, so such a step can be far too slow. No step here joins C* to C2*, which can matter. ", "rates": "Harmonic transition-state theory, on the adsorbates' own modes less a saddle's lowest, with those under 50 cm⁻¹ raised to that, and ideal gases with their full entropy. There's no tunnelling, and equivalent paths count once. Diffusion and a molecule's landing in its adsorbed state are assumed to have no barrier. An atom joins or leaves a solid, with no barrier, as a bare adatom. On a flat face a lone one usually lies well above the solid, so the last ligand may leave more easily at a real step or island. A metal atom can also do so with one of the face's O, as at a kink, and in a further run with one halogen. Either can give etching, which may or may not be real. Where DFT's layers of a compound film's own elements, or of Al or Zn, gather into islands, atoms also pass straight between those and the solids, which can speed etching as well as growth, though a step's values are a lone adatom's. Other atoms first have to leave theirs.", "simulation": "Our own mean-field rate equations, with 15 sites a nm² and nothing fitted to measurements, ran from the clean face for up to 100 cycles. Residues can go on building up for thousands, so even a growth that isn't marked as still changing may later fall, or stop. By-products never return, one with a metal, Si or B but no C or H leaves no faster than its vapour pressure in that functional allows (where it isn't also a reactant, and the calculated solids and 100 Pa of O2 can make it up; RPBE's is often many powers of ten above the others', and can give false etching), and the face keeps its structure. In a cycle, residues stay on top and block the face, and a solid that their chemical potentials favour is only noted. The precursor was also run by itself, on the steps that all its cycles on this face share, and once more with its metal's carbides, nitrides, oxides and phosphides free to grow and one atomic layer of the film within reach. Any carbon of its own can also become graphite, with no barrier, in a third such run, and in no other. In those three its own O, and its N except on a nitride, are crowded as its other fragments are. No other solid has a surface of its own, so the model can miss the growth of an oxide that ends a real window. The cycles ended sooner only where they repeated exactly, or were very slow to integrate. Any others are marked as still changing if their deposit varied by over 5% plus 0.005 atoms a nm² in the last 30, unless they swing. A swing's mean can depend on the time steps. The metal and each calculated compound of the film's two elements can grow, with no barrier to nucleation or to mixing, though a bare metal atom reaches a compound only through its pure solid, and one atomic layer of the earlier film can react in each cycle, or in the whole of a reactant's run by itself. Many windows rest on that depth. Si or B that nothing takes up stays adsorbed, so its dose limits itself by assumption. Bare foreign adatoms that are under 1e-20 a site name no solid, unless the face also holds islands of them, or bare carbon chains.", "crowding": "A fragment's binding weakens as in DFT's layers of it, or of one with the same two or more atoms other than H, and steeply beyond the densest, which a small cell can make too sharp for a large ligand. Any other, and NH3, is raised by the layer's spreading pressure times its van der Waals footprint, and if it's volatile by at most its binding. Any attraction in DFT's layers is left out, unless single atoms gather into islands. A gas with a calculated vapour pressure counts as volatile above 1e-4 Pa, a sharp switch that can itself start or stop the growth. Only this cycle's own layers lend their curves, so another cycle on this face may crowd the same fragment differently. A molecule that may lie on top of the layer takes almost no room, so one that evaporates slowly can pile up past a layer. A metal complex's saddle is raised as its reactants are, and any other by the mean of its two sides. There are no hydrogen bonds between unlike species, so NH3 and H2O are hindered too much. In 5678 of our rev-vdW-DF2 calculations of a fragment or a saddle in a layer of another, made after this rule was chosen, the mean rise was 0.52 eV, and 0.80 eV by this rule, whose mean error was 0.50 eV (77% of the rises' mean size). 40% of those layers were of O, CO, Cl or F, and 75% on pure metals. A full layer can jam, since a step's products need their whole size in it, which can give a false lack of growth. Growth can be very sensitive to those sizes: making one residue 7% smaller cut one cycle's a hundredfold, and giving fragments that differ only in H their own sizes, in place of one, moved some onsets by over 200 K, in several functionals alike. The model also assumes that H crowds only H, that bare metal atoms crowd only each other, that a co-reactant's own O, N, halogen, Si, B, Al or Zn species crowd only each other (but for O beside a halide or oxide precursor), and that all the rest crowd each other. In DFT's layers those groups do crowd each other. The assumption stands in for a real layer's defects and for reactions on top of it, so the groups' amounts can add up to more than a real face holds. One further run has a single group."}, "checks_against_measurements": ["This model missed our pass mark against published processes (70% of each outcome right, and temperatures within 50 K, better than guessing their median and 75% in order). So did an earlier version, whose cases guided its changes. It ran at its own doses, on flat faces, and is fitted to no case, but wasn't built blind to any. Growth counted, self-limited or not, at any temperature that the paper tried, unless one foreign solid stayed favoured. The figures are rev-vdW-DF2's. Its new cases are too few for a pass. Of 6 processes that grew the metal, it grew it in 3, but all of those are just old cases with one more dose. In 6 that grew an oxide or a nitride, it grew no metal, but nothing else either. For 7 precursors, its temperatures of decomposition were a mean 219 K from the published ones (42% of the absolute temperature; +162 K with its sign), or 120 K (23%; +40 K) if their carbon can become graphite, against 85 K for guessing their median. Many of the published ones are only upper bounds, and one is disputed. On the old cases, which are no test of the changes, it grew the metal in 19 of the 24 that did (RPBE in 4, and rev-vdW-DF2 in 2 if every adsorbate crowds every other), and wrongly in 3 of the 11 that didn't. It was off by 78 K (16%; +58 K) in 18 lowest reported temperatures of growth, against 47 K for guessing, and by 267 K (50%; +255 K) in 8 of decomposition, or 126 K (24%; +37 K) with graphite, against 86 K. Temperatures outside 50 to 650 °C count as those ends, and without graphite 9 of the 15 precursors didn't decompose below 650 °C. Most of the processes that grew the metal burn the ligands of Ru, Rh or Ir, and none confirms the model's growth from a chloride, or of a silicide or an aluminide.", "Against the tabulated enthalpies of 26 whole reactions of 12 precursors (halides, carbonyls and RuO₄), for each molecule of precursor, the mean absolute error was 1.57 eV (47% of the mean size) in rev-vdW-DF2, 1.59 (47%) in r²SCAN+rVV10, 1.94 (57%) in optB88-vdW and 1.76 (52%) in RPBE. Every one was too far uphill in every method, so the methods' spread doesn't show this error. VASP repeated three of them in all but RPBE, and was a further 0.05 to 0.36 eV uphill (2% to 13% of the error). In rev-vdW-DF2, 93 differences between them of over 0.3 eV (5.1 on average) were 15% off, and 95% had the right sign. So rev-vdW-DF2 missed our pass mark (0.5 eV and 15%). For 3 that burn two precursors' ligands, the mean absolute error was 5.53 eV (8.9% of the mean size) in rev-vdW-DF2, 4.46 (7.1%) in r²SCAN+rVV10, 5.67 (9.1%) in optB88-vdW and 4.88 (7.8%) in RPBE. So rev-vdW-DF2 missed our pass mark (the same).", "Against 15 barriers of small molecules on Ru, Rh, Ir and NiAl, derived from measurements (three are those of functionals that match molecular beams, one of them RPBE), the mean absolute error was 0.41 eV (46% of the mean size) in rev-vdW-DF2, 0.50 (55%) in r²SCAN+rVV10, 0.35 (39%) in optB88-vdW and 0.16 (18%) in RPBE. On average rev-vdW-DF2 put the 7 from the gas 0.56 eV (77%) too low, the 5 splittings on the surface 0.29 eV (31%) too low and the 3 recombinations 0.28 eV (22%) too high. In rev-vdW-DF2, 29 differences between them of over 0.2 eV (0.87 on average) were 58% off, and 86% had the right sign. So rev-vdW-DF2 missed our pass mark (0.2 eV and 25%, with differences under 50% off and 85% right in sign). RPBE met it. Trends between faces are barely tested. No measured case had a halogen, a precursor or a large ligand, or was on Mo or a silicide.", "Against 9 binding energies of H, O and small molecules on Ru, Rh and Ir, derived from measurements, the mean absolute error was 0.33 eV (29% of the mean size) in rev-vdW-DF2, 0.49 (43%) in r²SCAN+rVV10, 0.33 (29%) in optB88-vdW and 0.29 (25%) in RPBE. In rev-vdW-DF2, all of them were too strong. RPBE's error is mostly that of NH₃ and two alkanes, which it binds too weakly or not at all. In rev-vdW-DF2, 7 differences between them of over 0.2 eV (0.61 on average) were 25% off, and 100% had the right sign. So rev-vdW-DF2 missed our pass mark (0.2 eV and 25%, with differences under 50% off and 85% right in sign). Trends between faces are barely tested. No measured case had a halogen, a precursor or a large ligand, or was on Mo or a compound."], "this_network": {"fragments": 78, "steps": {"with a saddle": 123, "with no saddle on their lowest proposed path": 4, "with an estimated top": 3, "dropped, since a fragment of theirs falls apart by itself": 2}, "layers": 16}, "how_steps_are_given": "Each functional's list is the reaction energy and the barrier (electronic, in eV), and log10 of the rate constant per second at 200, 300 and 400 °C. All are for the bare face, and count from reactants that lie apart, so crowding changes them. A rate is the constant times each reactant's coverage, and a landing's is for one site at its dose's pressure. The bonds and the prefactor are rev-vdW-DF2's, and the prefactor goes with the electronic barrier at 300 °C. The lists of fastest steps rank only scissions, chosen transfers and desorption, and not additions or most other reverse steps, which may be faster.", "cycle": {"simulation": "rev-vdW-DF2's at 575 °C", "outcome": "self-limited growth, with solid SiO2 favoured", "its last cycle's balance for each W atom, to two figures, without traces but with side reactions, which an endless supply of gas can make huge": "WO2Cl2(g) + 5 SiH3CH3(g) → WSi2(s) + SiCl2(g) + 2 SiO(g) + 7.5 H2(g) + 5 CH3(g)", "route": "One closed route along that cycle's net flows, for one unit of WSi2. Others run beside it, so its net reaction needn't be the balance.", "net": {"reaction": "WO2Cl2(g) + 5 SiH3CH3(g) → WSi2(s) + SiCl2(g) + 2 SiO(g) + 15/2 H2(g) + 5 CH3(g)", "electronic energy, and free energy at 200, 300 and 400 °C with each gas at 1 bar, in eV": {"rev-vdW-DF2": [12.92, 6.25, 5.05, 3.83], "r²SCAN+rVV10": [13.23, 6.55, 5.35, 4.14], "optB88-vdW": [13.27, 6.59, 5.39, 4.18], "RPBE": [12.94, 6.26, 5.06, 3.85]}, "agreement": "The functionals agree on the sign at 300 °C, where they differ by up to 0.34 eV, or 7% of its mean size.", "by_other_methods": {"about": "Enthalpy at 298 K, partly from measurement. The gases and the solid's free atoms are in each method, in Gaussians, with rev-vdW-DF2's vibrations. The atoms condense by their elements' measured enthalpies of sublimation (CRC Handbook, 2000), and a compound forms from its elements in rev-vdW-DF2. It has no spin–orbit coupling, whose lowering of a heavy atom would put deposition further downhill. No rate or simulation uses it. Against the tabulated enthalpies of 12 reductions of gaseous halides and oxides by H₂, the mean absolute error was 0.46 eV (20% of the mean size) in ωB97M-V, 0.55 (23%) in ωB97M(2) and 0.35 (15%) in CCSD(T). So ωB97M-V missed our pass mark (0.5 eV and 15%). On the 26 reactions by which the slabs' methods were checked, the mean absolute error was 0.72 eV (21% of the mean size) in ωB97M-V, 0.85 (25%) in ωB97M(2) and 0.32 (9.4%) in CCSD(T). On the 3 that burn ligands, the mean absolute error was 1.68 eV (2.7% of the mean size) in ωB97M-V, 1.68 (2.7%) in ωB97M(2) and 0.32 (2.1%) in CCSD(T) (on the 1 that gave a value). No scored case had Rh or Ir.", "enthalpy_at_25_°C_eV": {"CCSD(T)": 11.81, "ωB97M-V": 11.62, "ωB97M(2)": 12.6}}}, "doses": [{"dose": "WO2Cl2", "sum": "WO2Cl2(g) + 3 Si* → WSi2(s) + SiCl2(g) + 2 O*", "steps": [{"step": "WO2Cl2(g) → WO2Cl2*", "rev-vdW-DF2": [-2.94, 0.0, 3.7, 3.6, 3.6], "r²SCAN+rVV10": [-3.32, 0.0, 3.7, 3.6, 3.6], "optB88-vdW": [-2.98, 0.0, 3.7, 3.6, 3.6], "RPBE": [-1.45, 0.0, 3.7, 3.6, 3.6]}, {"step": "WO2Cl2* + Si* → WO2Cl* + SiCl*", "rev-vdW-DF2": [-0.27, 0.75, 4.9, 6.3, 7.3], "r²SCAN+rVV10": [-0.47, 0.77, 4.7, 6.1, 7.1], "optB88-vdW": [-0.26, 0.77, 4.8, 6.2, 7.2], "RPBE": [-0.48, 0.7, 5.4, 6.7, 7.6], "bonds_at_the_saddle": "W–Cl 2.54 Å, Cl–Si 2.62 Å", "log10_prefactor": 12.9}, {"step": "WO2Cl* → WO2* + Cl*", "rev-vdW-DF2": [-0.09, 0.35, 8.5, 9.1, 9.6], "r²SCAN+rVV10": [-0.09, 0.41, 7.8, 8.6, 9.1], "optB88-vdW": [-0.08, 0.27, 9.3, 9.8, 10.1], "RPBE": [-0.17, 0.43, 7.6, 8.4, 9.0], "bonds_at_the_saddle": "W–Cl 2.66 Å", "log10_prefactor": 12.2}, {"step": "WO2* → WO* + O*", "rev-vdW-DF2": [0.23, 1.4, -1.3, 1.3, 3.2], "r²SCAN+rVV10": [0.24, 1.59, -3.3, -0.4, 1.7], "optB88-vdW": [0.2, 1.37, -1.0, 1.6, 3.3], "RPBE": [0.11, 1.36, -0.9, 1.6, 3.4], "bonds_at_the_saddle": "W–O 2.54 Å", "log10_prefactor": 13.6}, {"step": "SiCl* + Cl* → SiCl2*", "rev-vdW-DF2": [0.26, 0.55, 6.5, 7.6, 8.3], "r²SCAN+rVV10": [0.29, 0.65, 5.5, 6.7, 7.5], "optB88-vdW": [0.25, 0.57, 6.3, 7.4, 8.1], "RPBE": [0.37, 0.7, 5.0, 6.3, 7.2], "bonds_at_the_saddle": "Cl–Si 2.30 Å", "log10_prefactor": 12.4}, {"step": "SiCl2* → SiCl2(g)", "rev-vdW-DF2": [2.21, 2.21, -5.4, -1.5, 1.2], "r²SCAN+rVV10": [2.61, 2.61, -9.7, -5.1, -1.8], "optB88-vdW": [2.17, 2.17, -5.0, -1.2, 1.4], "RPBE": [1.48, 1.48, 2.4, 4.9, 6.7], "log10_prefactor": 17.9}, {"step": "WO* → W(s) + O*, as at a kink, with no saddle by assumption", "reaction_energy_eV": {"rev-vdW-DF2": -0.54, "r²SCAN+rVV10": -0.7, "optB88-vdW": -0.56, "RPBE": -0.1}}, {"step": "1/2 W(s) + Si* → 1/2 WSi2(s)", "times": "2", "reaction_energy_eV": {"rev-vdW-DF2": -0.52, "r²SCAN+rVV10": -0.62, "optB88-vdW": -0.48, "RPBE": -0.51}}]}, {"dose": "SiH3CH3", "sum": "5 SiH3CH3(g) + 2 O* → 2 SiO(g) + 15/2 H2(g) + 5 CH3(g) + 3 Si*", "steps": [{"step": "SiH3CH3(g) → SiH3CH3*", "times": "5", "rev-vdW-DF2": [-0.31, 0.0, 5.1, 5.0, 5.0], "r²SCAN+rVV10": [-0.32, 0.0, 5.1, 5.0, 5.0], "optB88-vdW": [-0.38, 0.0, 5.1, 5.0, 5.0], "RPBE": [0.15, 0.15, 1.4, 1.9, 2.3]}, {"step": "SiH3CH3* → SiH2CH3* + H*", "times": "5", "rev-vdW-DF2": [-1.17, 0.33, 8.8, 9.3, 9.6], "r²SCAN+rVV10": [-1.35, 0.34, 8.8, 9.2, 9.5], "optB88-vdW": [-1.15, 0.42, 7.9, 8.5, 8.9], "RPBE": [-1.19, 0.47, 7.3, 8.0, 8.5], "bonds_at_the_saddle": "Si–H 1.67 Å", "log10_prefactor": 12.2}, {"step": "SiH2CH3* → SiHCH3* + H*", "times": "5", "rev-vdW-DF2": [-0.41, 0.22, 9.5, 9.8, 10.1], "r²SCAN+rVV10": [-0.54, 0.14, 10.4, 10.6, 10.8], "optB88-vdW": [-0.32, 0.35, 8.1, 8.7, 9.1], "RPBE": [-0.21, 0.46, 7.0, 7.8, 8.3], "bonds_at_the_saddle": "Si–H 2.00 Å", "log10_prefactor": 11.8}, {"step": "SiHCH3* → SiCH3* + H*", "times": "5", "rev-vdW-DF2": [-0.24, 0.51, 7.9, 8.8, 9.4], "r²SCAN+rVV10": [-0.3, 0.58, 7.2, 8.2, 8.9], "optB88-vdW": [-0.22, 0.56, 7.4, 8.4, 9.1], "RPBE": [-0.31, 0.53, 7.7, 8.6, 9.3], "bonds_at_the_saddle": "Si–H 2.03 Å", "log10_prefactor": 13.3}, {"step": "SiCH3* → CH3* + Si*", "times": "5", "rev-vdW-DF2": [-0.43, 1.08, 1.8, 3.8, 5.1], "r²SCAN+rVV10": [-0.38, 1.18, 0.7, 2.9, 4.4], "optB88-vdW": [-0.36, 1.18, 0.8, 2.9, 4.4], "RPBE": [-0.43, 1.13, 1.3, 3.4, 4.8], "bonds_at_the_saddle": "C–Si 2.09 Å", "log10_prefactor": 13.3}, {"step": "CH3* → CH3(g)", "times": "5", "rev-vdW-DF2": [2.9, 2.9, -13.3, -8.2, -4.7], "r²SCAN+rVV10": [2.87, 2.87, -13.0, -7.9, -4.4], "optB88-vdW": [2.87, 2.87, -13.1, -8.0, -4.5], "RPBE": [2.54, 2.54, -9.5, -5.1, -2.0], "log10_prefactor": 17.3}, {"step": "Si* + O* → SiO*", "times": "2", "rev-vdW-DF2": [-0.03, 0.36, 9.0, 9.6, 10.1], "r²SCAN+rVV10": [0.07, 0.41, 8.4, 9.2, 9.7], "optB88-vdW": [-0.04, 0.38, 8.8, 9.5, 10.0], "RPBE": [-0.12, 0.35, 9.1, 9.7, 10.2], "bonds_at_the_saddle": "O–Si 2.49 Å", "log10_prefactor": 12.8}, {"step": "SiO* → SiO(g)", "times": "2", "rev-vdW-DF2": [2.45, 2.45, -9.0, -4.6, -1.5], "r²SCAN+rVV10": [2.81, 2.81, -12.9, -7.8, -4.3], "optB88-vdW": [2.32, 2.32, -7.6, -3.5, -0.6], "RPBE": [1.97, 1.97, -3.9, -0.4, 2.0], "log10_prefactor": 16.9}, {"step": "2 H* → H2*", "times": "15/2", "rev-vdW-DF2": [1.08, 1.73, -4.5, -1.4, 0.8], "r²SCAN+rVV10": [1.31, 1.92, -6.5, -3.0, -0.6], "optB88-vdW": [1.08, 1.8, -5.2, -2.0, 0.3], "RPBE": [1.06, 1.8, -5.1, -1.9, 0.3], "bonds_at_the_saddle": "H–H 0.95 Å", "log10_prefactor": 13.8}, {"step": "H2* → H2(g)", "times": "15/2", "rev-vdW-DF2": [0.06, 0.06, 11.3, 11.2, 11.2], "r²SCAN+rVV10": [0.06, 0.06, 11.4, 11.3, 11.2], "optB88-vdW": [0.08, 0.08, 11.1, 11.1, 11.1], "RPBE": [-0.02, 0.0, 12.2, 12.0, 11.8], "log10_prefactor": 11.8}]}]}, "competing_reactions": {"fastest_steps_of_each_reactant_and_ligand": {"WO2Cl2*": [{"step": "WO2Cl2* + Si* → WO2Cl* + SiCl*", "values": "as above"}, {"step": "WO2Cl2* → WO2Cl* + Cl*", "rev-vdW-DF2": [-0.85, 4.9, 6.3, 7.3], "r²SCAN+rVV10": [-1.03, 0.78, 4.6, 6.1, 7.1], "optB88-vdW": [-0.77, 0.74, 5.0, 6.4, 7.4], "RPBE": [-1.07, 0.47, 7.9, 8.8, 9.4], "bonds_at_the_saddle": "W–Cl 4.03 Å", "log10_prefactor": 13.0}, {"step": "WO2Cl2* → WOCl2* + O*", "rev-vdW-DF2": [0.21, 1.09, 1.3, 3.3, 4.8], "r²SCAN+rVV10": [-0.05, 1.17, 0.5, 2.7, 4.2], "optB88-vdW": [0.29, 1.03, 2.0, 3.9, 5.2], "RPBE": [0.36, 1.17, 0.4, 2.6, 4.1], "bonds_at_the_saddle": "W–O 3.08 Å", "log10_prefactor": 12.9}, {"step": "WO2Cl2* → WO2Cl2(g)", "rev-vdW-DF2": [2.94, 2.94, -12.4, -7.1, -3.4], "r²SCAN+rVV10": [3.32, 3.32, -16.5, -10.5, -6.3], "optB88-vdW": [2.98, 2.98, -12.8, -7.4, -3.7], "RPBE": [1.45, 1.45, 3.5, 6.0, 7.7], "log10_prefactor": 18.8}], "SiH3CH3*": [{"step": "SiH3CH3* → SiH3CH3(g)", "rev-vdW-DF2": [0.31, 0.31, 11.8, 12.2, 12.4], "r²SCAN+rVV10": [0.32, 0.32, 11.7, 12.1, 12.4], "optB88-vdW": [0.38, 0.38, 11.1, 11.6, 11.9], "RPBE": [-0.15, 0.0, 13.0, 13.1, 13.1], "log10_prefactor": 14.9}, {"step": "SiH3CH3* → SiH2CH3* + H*", "values": "as above"}, {"step": "SiH3CH3* → SiH3* + CH3*", "rev-vdW-DF2": [-1.2, 1.21, -1.5, 0.7, 2.2], "r²SCAN+rVV10": [-1.36, 1.19, -1.2, 0.9, 2.4], "optB88-vdW": [-1.17, 1.32, -2.7, -0.3, 1.4], "RPBE": [-1.19, 1.45, -4.0, -1.4, 0.4], "bonds_at_the_saddle": "C–Si 2.21 Å", "log10_prefactor": 11.3}]}, "the_precursor_alone": {"about": "One dose and purge of the precursor on the clean face at 400 °C, in rev-vdW-DF2's simulation.", "gases_given_off_less_taken_up_per_nm2": {"WO2Cl2(g)": -7.1, "SiCl2(g)": 7.1, "SiCl4(g)": 0.0069}, "left_on_each_nm2": {"O*": 14, "SiO*": 0.38}, "one_of_its_routes": "1/2 WSi2(s) + WO2Cl2(g) → 3/2 W(s) + SiCl2(g) + 2 O*", "steps": [{"step": "WO2Cl2(g) → WO2Cl2*", "values": "as above"}, {"step": "WO2Cl2* → WO2Cl* + Cl*", "values": "as above"}, {"step": "WO2Cl* → WOCl* + O*", "rev-vdW-DF2": [0.05, 1.12, 1.0, 3.1, 4.5], "r²SCAN+rVV10": [-0.05, 1.34, -1.3, 1.2, 2.9], "optB88-vdW": [0.03, 1.1, 1.2, 3.3, 4.7], "RPBE": [0.09, 1.24, -0.3, 2.0, 3.6], "bonds_at_the_saddle": "W–O 2.33 Å", "log10_prefactor": 12.9}, {"step": "WOCl* → WO* + Cl*", "rev-vdW-DF2": [0.09, 0.54, 6.5, 7.5, 8.2], "r²SCAN+rVV10": [0.19, 0.59, 6.0, 7.1, 7.9], "optB88-vdW": [0.1, 0.56, 6.4, 7.4, 8.1], "RPBE": [-0.16, 0.54, 6.6, 7.6, 8.3], "bonds_at_the_saddle": "W–Cl 3.04 Å", "log10_prefactor": 12.3}, {"step": "WO* → W(s) + O*, as at a kink, with no saddle by assumption", "values": "as above"}, {"step": "1/2 WSi2(s) → 1/2 W(s) + Si*", "reaction_energy_eV": {"rev-vdW-DF2": 0.52, "r²SCAN+rVV10": 0.62, "optB88-vdW": 0.48, "RPBE": 0.51}}, {"step": "Cl* + Si* → SiCl*", "rev-vdW-DF2": [0.58, 0.9, 2.6, 4.3, 5.5], "r²SCAN+rVV10": [0.56, 0.95, 2.1, 3.9, 5.1], "optB88-vdW": [0.51, 0.86, 3.1, 4.7, 5.8], "RPBE": [0.59, 0.98, 1.8, 3.6, 4.9], "bonds_at_the_saddle": "Si–Cl 2.27 Å", "log10_prefactor": 12.2}, {"step": "SiCl* + Cl* → SiCl2*", "values": "as above"}, {"step": "SiCl2* → SiCl2(g)", "values": "as above"}]}, "by_thermodynamics": {"about": "Each reactant's most favourable overall reaction by itself or with the film, whatever its rate, among the calculated solids and this network's gases, by rev-vdW-DF2's free energy at 300 °C.", "WO2Cl2": {"reaction": "3/4 WSi2(s) + WO2Cl2(g) → SiO2(s) + 7/4 W(s) + 1/2 SiCl4(g)", "electronic energy, and free energy at 200, 300 and 400 °C with each gas at 1 bar, in eV": {"rev-vdW-DF2": [-3.83, -3.12, -2.98, -2.85], "r²SCAN+rVV10": [-4.46, -3.75, -3.62, -3.48], "optB88-vdW": [-4.1, -3.38, -3.25, -3.11], "RPBE": [-2.79, -2.08, -1.95, -1.81]}, "agreement": "The functionals agree on the sign at 300 °C, where they differ by up to 1.67 eV, or 57% of its mean size."}, "SiH3CH3": {"reaction": "SiH3CH3(g) → SiC(s) + 3 H2(g)", "electronic energy, and free energy at 200, 300 and 400 °C with each gas at 1 bar, in eV": {"rev-vdW-DF2": [-0.01, -1.2, -1.38, -1.57], "r²SCAN+rVV10": [0.08, -1.11, -1.29, -1.48], "optB88-vdW": [0.03, -1.17, -1.35, -1.53], "RPBE": [0.6, -0.59, -0.77, -0.96]}, "agreement": "The functionals agree on the sign at 300 °C, where they differ by up to 0.61 eV, or 51% of its mean size."}}, "decomposition_in_the_gas": {"method": "Single points in Gaussian bases in our DFT code, on PBE0-D3(BJ) structures, for the single steps that a search with the learned potential OrbMol-v2 found likeliest. Saddles have transition-state theory's rates, and bonds that break without one a ceiling, from rejoining at every collision. The rates are for 10 Pa of the vapour in 100 Pa of N2, and are forward ones alone, so less is lost where the products rejoin. Surfaces, chains and routes of several steps aren't counted, and can be far faster. Against 5 measured rates of silanes' and aluminium alkyls' eliminations at high pressure, the rates were off by a mean factor of 18.1 in ωB97M-V, 19.8 in PBE0-D3(BJ) and 86.0 in r²SCAN-D4. As free-energy barriers, in ωB97M-V, 8 differences between them of over 0.2 eV (0.68 on average) were 29% off, and 100% had the right sign. So ωB97M-V missed our pass mark (tenfold, with differences under 50% off and 85% right in sign). No transition metal's rate was checked, nor the slowing at low pressure. These rates aren't in the simulation.", "WO2Cl2": {"fastest_at_400_°C": "WO2Cl2 → WO2Cl + Cl", "log10 of a ceiling on the calculated channels' forward rate per second at 200, 300 and 400 °C": {"ωB97M-V": [-31.6, -23.5, -17.9], "PBE0-D3(BJ)": [-32.3, -24.1, -18.4], "r²SCAN-D4": [-33.5, -25.1, -19.2], "ωB97M(2)": [-32.5, -24.3, -18.6], "CCSD(T)": [-31.6, -23.5, -17.9]}}, "SiH3CH3": {"fastest_at_400_°C": "SiH3CH3 → SiHCH3 + H2", "doubts": ["This molecule is one of the check's. At 915 °C and high pressure, ωB97M-V's rate for single molecules is 1.8 times too slow."], "log10 of the calculated channels' forward rate per second at 200, 300 and 400 °C": {"ωB97M-V": [-14.1, -9.2, -5.7], "PBE0-D3(BJ)": [-12.9, -8.2, -4.9], "r²SCAN-D4": [-12.6, -7.9, -4.7], "ωB97M(2)": [-15.1, -10.0, -6.4], "CCSD(T)": [-14.6, -9.5, -6.0]}}}}, "simulated_growth": {"about": "Simulated every 25 °C. Growth is the metal's atoms a nm² in the last cycle, and counts from 0.15. It's unlimited, as in chemical vapour deposition, if it's over 30 or if a dose of the precursor by itself still deposits over a quarter as much after 200 to 1,900 s of it, on the shared steps, which lack any traps or routes that this cycle's add. That deposit may then still be changing, by tenfold or more. What one reactant deposits otherwise is named at about that share, and etching is a net loss of the metal. Such rates assume an endless supply of gas. Self-limited growth needn't be saturated, since the cycle may clear the residues that stop a reactant by itself. A window is where growth is self-limited, the metal's share of the deposit is within 9 at.% of the film's, the precursor doesn't go on depositing with its residues, and no foreign solid is named. One is named only if it's favoured at the end of every dose (in unlimited growth, of the precursor's), among the elements and the incomplete set of compounds, nearly all binary, that were calculated. The face also has to hold over one atom a nm² of each of its foreign elements, even if only in whole ligands, so a solid may be favoured within a window too. Of several, the one that gains most for each of its atoms is named, though another may be more stable. Where the cycles swing, and no solid passes that test in all of them, one that passes it in over half of them is named. All four functionals put every checked deposition from a halide, a carbonyl or RuO4 too far uphill, by about half of its enthalpy's mean size, so a lack of growth, or etching, may be false even where they agree.", "doubt": "SiO leaves as fast as its vapour pressure in the model allows at 550 to 650 °C in rev-vdW-DF2; 550 to 650 °C in optB88-vdW; 425 to 475 °C in RPBE. That rate is an upper bound, and the pressure can be several powers of ten off, so any etching, onset or end of growth there is unsure. In rev-vdW-DF2 WO2Cl2's dose is over 10,000 times its vapour pressure at 50 °C, so it would probably just condense there. The model doesn't let it, so any growth there may be false. At 400 °C in r²SCAN+rVV10 the cycles don't settle, but swing, and their mean is given. Such swings need the model's uniform layer, and may not be real. Near or below the simulated amounts of O* and Si*, DFT's layers rebuild the face or react, so their saturation is unsure, and a real face may go on reacting.", "rev-vdW-DF2": {"outcomes": {"50 to 100 °C": "no growth of WSi2, with solid SiO2 favoured", "125 to 275 °C": "no growth of WSi2, with solid C favoured", "300 to 550 °C": "no growth of WSi2, with solid SiO2 favoured", "575 to 625 °C": "self-limited growth, with solid SiO2 favoured", "650 °C": "self-limited growth"}, "°C": [100, 150, 200, 250, 300, 350, 400], "W in a cycle": [0.0065, 0, 0, 0, 0, 0, 0], "Si in a cycle": [0, 0, 0, 0.0092, 0.0077, 0, 0], "W from the precursor alone": [0, 0, 0, 0, 0, 0, 0], "still_changing_in_the_last_cycle": "300 °C", "at_400_°C_where_the_cycles_give_no_growth": {"left_on_each_nm2": {"O*": 16, "Si*": 7.4, "SiO*": 3.1}}}, "r²SCAN+rVV10": {"outcomes": {"50 to 200 °C": "no growth of WSi2, with solid SiO2 favoured", "225 to 375 °C": "no growth of WSi2, with solid C favoured", "400 to 650 °C": "no growth of WSi2, with solid SiO2 favoured"}, "°C": [100, 150, 200, 250, 300, 350, 400], "W in a cycle": [0, 0, 0, 0, 0, 0, 0.064], "Si in a cycle": [0, 0, 0, 0, 0, 0.058, 0.16], "W from the precursor alone": [0, 0, 0.022, 0, 0, 0, 0], "where_the_layer_swings_from_cycle_to_cycle_so_that_the_last_ones'_mean_is_given": "400 °C", "at_400_°C_where_the_cycles_give_no_growth": {"left_on_each_nm2": {"O*": 16, "SiCH3*": 2.6, "SiO*": 2.4, "SiClCH3*": 0.45}}}, "optB88-vdW": {"outcomes": {"50 to 200 °C": "no growth of WSi2, with solid SiO2 favoured", "225 to 300 °C": "no growth of WSi2, with solid C favoured", "325 to 550 °C": "no growth of WSi2, with solid SiO2 favoured", "575 to 650 °C": "self-limited growth, with solid SiO2 favoured"}, "°C": [100, 150, 200, 250, 300, 350, 400], "W in a cycle": [0, 0, 0, 0, 0, 0, 0], "Si in a cycle": [0, 0, 0, 0, 0.045, 0, 0], "W from the precursor alone": [0, 0.016, 0, 0, 0, 0, 0], "still_changing_in_the_last_cycle": "150 and 325 °C", "earlier_cycles_that_did_grow_where_the_last_doesn't,_if_ten_or_more": {"175 °C": 10}, "at_400_°C_where_the_cycles_give_no_growth": {"left_on_each_nm2": {"O*": 16, "Si*": 9.2, "SiO*": 2.3}, "most_limiting_step": "None was confirmed. Making WO2Cl* → WO2* + Cl* ten times faster both ways raises the growth a few cycles later from 2.1e-07 to 7.1e-07, the most of 18 tried that pile up no residue, but that gain fades. Over the last 20 of 200 more cycles the mean growth is 4e-09 with that haste, and 4.2e-10 without. No other step was followed so long."}}, "RPBE": {"outcomes": {"50 to 425 °C": "no growth of WSi2, with solid SiO2 favoured", "450 °C": "self-limited growth, off the film's composition, with solid SiO2 favoured", "475 to 600 °C": "self-limited growth, off the film's composition", "625 to 650 °C": "self-limited growth, off the film's composition; a dose converts or removes nearly all of the main solid within reach, so the amounts may depend on that assumed depth"}, "°C": [100, 150, 200, 250, 300, 350, 400], "W in a cycle": [0.0072, 0.0053, 0, 0, 0, 0.015, 0.025], "Si in a cycle": [0, -0.012, 0, 0.0098, 0.057, 0.03, 0.05], "W from the precursor alone": [0, 0.011, 0, 0, 0, 0, 0], "still_changing_in_the_last_cycle": "125 to 150 and 350 to 400 °C", "earlier_cycles_that_did_grow_where_the_last_doesn't,_if_ten_or_more": {"175 °C": 12}, "at_400_°C_where_the_cycles_give_no_growth": {"left_on_each_nm2": {"O*": 12, "SiO*": 2.7, "Si*": 1.8, "H*": 0.23}, "most_limiting_step": "SiO* → SiO(g), in the dose and purge of SiH3CH3. Its barrier on the bare face is 1.97 eV. Made ten times faster both ways, it raises the growth a few cycles later from 0.024 to 0.1, the most of 1 tried that pile up no residue. Over the last 20 of 200 more cycles the mean growth is 0.21 with that haste, and 0.021 without. The gas's vapour pressure may be what limits it."}}, "rev-vdW-DF2, if every adsorbate crowds every other": {"50 to 525 °C": "no growth of WSi2, with solid SiO2 favoured", "550 to 600 °C": "no growth of WSi2", "625 °C": "self-limited growth, with solid SiO2 favoured", "650 °C": "self-limited growth"}, "rev-vdW-DF2, if a metal atom can join or leave the film with one halogen, as at a kink": {"50 to 100 °C": "no growth of WSi2, with solid SiO2 favoured", "125 to 275 °C": "no growth of WSi2, with solid C favoured", "300 to 550 °C": "no growth of WSi2, with solid SiO2 favoured", "575 to 625 °C": "self-limited growth, with solid SiO2 favoured", "650 °C": "self-limited growth"}}, "one_simulated_cycle": {"about": "Cycle 22 of rev-vdW-DF2's simulation at 575 °C, on each nm². Only the largest amounts are given.", "doses": [{"dose": "WO2Cl2", "gases_given_off_less_taken_up": {"WO2Cl2(g)": -0.24, "SiCl2(g)": 0.24, "SiO(g)": 0.15}, "left_after_its_purge": {"O*": 14, "Si*": 12, "SiO*": 1.3}, "change_in_solids": {"WSi2(s)": 0.24}}, {"dose": "SiH3CH3", "gases_given_off_less_taken_up": {"H2(g)": 1.8, "SiH3CH3(g)": -1.2, "CH3(g)": 1.2, "SiO(g)": 0.32}, "left_after_its_purge": {"O*": 14, "Si*": 13, "SiO*": 0.82}, "change_in_solids": {}}]}, "simulated_window_up_to_400_°C": {"rev-vdW-DF2": "none", "r²SCAN+rVV10": "none", "optB88-vdW": "none", "RPBE": "none", "agreement": "No functional has one.", "rev-vdW-DF2, if every adsorbate crowds every other": "none", "rev-vdW-DF2, if a metal atom can join or leave the film with one halogen, as at a kink": "none"}}